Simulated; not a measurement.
{"material": "amorphous Y₄₃Hf₂₄Zr₂₃Al₁₀ oxide", "family": "amorphous high-κ oxides", "design": {"base": "Y", "second": "Al", "second_percent": 10, "third": "Hf", "third_percent": 24, "fourth": "Zr", "fourth_percent": 23, "nitrogen": 0}, "nominal_atomic_percent": {"Al": 3.66, "Hf": 8.78, "O": 63.44, "Y": 15.72, "Zr": 8.41}, "method": "The learned potential PET-MAD-S 1.6 cooled 6 melts of about 100 atoms (starting temperature 4300 to 4500 K) at 95 to 870 K/ps, with its pressure corrected to DFT's, to 45% of their starting temperature, and then to 300 K in a few ps. r²SCAN+rVV10 then relaxed each glass's atoms and volume at 0 K. Springs kept the hot anions from pairing. So fast a quench leaves more disorder than a real glass has, and the composition may really crystallise or unmix. VASP then calculated the cells in r²SCAN+rVV10 at one k-point, without spin. A cell counts as relaxed if no force is over 0.15 eV/Å. A learned potential proposes how the ions follow a strain or a field, and directions in which it slides are pinned. That can leave one cell's modulus a fifth too high. The moduli are Voigt's averages, an upper bound. Neighbours are counted within 1.32 times the cation's usual distance to its three nearest anions, and their means are over the cations. The mean bond length averages each kind of bond's median. The formation energy is from the elements' crystals and molecules, whose runs had their own cutoff and k-meshes, with no correction. The electrons' responses are plain r²SCAN's. The spectrum is of independent electrons on a finer mesh, with the empty bands raised by HSE06's shift. Tauc's line is fitted where α is 30,000 to 200,000 per cm, and no gap is given where it ends well below the cells' lowest transitions. The index is at 633 nm, from ε∞ in a finite field, with that spectrum's dispersion.", "check_against_measurements": {"summary": "Against measurements on dense films and bulk glasses of oxides and oxynitrides, this method's mean error, and its root-mean-square error in a change, were: density 1% low and 5% (45 cases); Young's modulus 18% low and 21% (29 cases); index 1% high and 3% (34 cases); dielectric constant κ 3% low and 37% (76 cases); Tauc gap 13% low and 23% (31 cases, and 1 with no value). Over amorphous materials of all sorts, they were 1% high and 2% for 50 bond lengths, and 1% high and 13% for 53 coordination numbers. No formation energy or thermal conductivity was compared.", "properties": {"density": {"bar": "met", "least_change_taken_as_resolved": "12%"}, "Young's modulus": {"bar": "missed, with an error in a change of 21% (23% among films), against a bar of 11% and 64% for predicting no change", "least_change_taken_as_resolved": "26%"}, "refractive index": {"bar": "missed, with an error in a change of 4.1% among films, against a bar of 3.5% and 19% for predicting no change", "least_change_taken_as_resolved": "7%"}, "dielectric constant κ": {"bar": "missed, with an error in a change of 37% (45% among films), against a bar of 15% and 90% for predicting no change", "least_change_taken_as_resolved": "57%"}, "Tauc gap": {"bar": "missed, with an error in a change of 23%, against a bar of 9% and 39% for predicting no change", "least_change_taken_as_resolved": "26%"}, "mean bond length": {"bar": "missed, with an error in a change of 2.7% among films, against a bar of 2% and 22% for predicting no change", "least_change_taken_as_resolved": "4%"}, "mean coordination number": {"bar": "missed, with an error in a change of 13% (15% among films), against a bar of 10% and 69% for predicting no change", "least_change_taken_as_resolved": "17%"}}}, "density_g_per_cm3": {"mean": 6.205, "standard_error": 0.084, "cells": 6}, "youngs_modulus_gpa": {"mean": 128.513, "standard_error": 5.101, "cells": 6}, "refractive_index": {"mean": 2.038, "standard_error": 0.013, "cells": 4}, "static_dielectric_constant": {"mean": 20.92, "standard_error": 0.422, "cells": 4}, "tauc_gap_ev": {"mean": 5.334, "standard_error": 0.066, "cells": 4}, "mean_coordination": {"mean": 6.215, "standard_error": 0.09, "cells": 6}, "mean_bond_length_angstrom": {"mean": 2.177, "standard_error": 0.005, "cells": 6}, "formation_energy_ev_per_atom": {"mean": -3.731, "standard_error": 0.011, "cells": 6}, "reuss_lower_bound_on_youngs_modulus_gpa": 118.512, "neighbours": {"Al": {"O": {"number": 4.591, "median_distance_angstrom": 1.805}}, "Hf": {"O": {"number": 6.151, "median_distance_angstrom": 2.093}}, "O": {"Al": {"number": 0.266, "median_distance_angstrom": 1.805}, "Hf": {"number": 0.858, "median_distance_angstrom": 2.093}, "Y": {"number": 1.637, "median_distance_angstrom": 2.314}, "Zr": {"number": 0.821, "median_distance_angstrom": 2.113}}, "Y": {"O": {"number": 6.617, "median_distance_angstrom": 2.314}}, "Zr": {"O": {"number": 6.24, "median_distance_angstrom": 2.113}}}, "spectrum": {"note": "Near and below the gap it includes the defect states that so fast a quench leaves.", "photon_energy_ev": [4.3, 4.8, 5.3, 5.8, 6.3, 6.8, 7.3, 7.8, 8.3], "epsilon_2": [0.0, 0.0, 0.034, 0.294, 1.09, 2.333, 3.616, 4.544, 5.041]}, "notes_on_the_results": {"remarks": ["2 of the 6 melts showed Bragg peaks at first, and ended amorphous only when cooled again, faster.", "HSE06's highest filled and lowest empty levels at Γ, which may be a defect's, lie 5.08, 5.21, 5.29, 5.13 eV apart in the cells. It puts the six levels on each side of the gap 1.11 eV further apart, on average, than r²SCAN does.", "Tauc's line is fitted to the cells' mean r²SCAN spectrum of independent electrons, raised by that much, where α is 30,000 to 200,000 cm⁻¹. α first reaches 10,000 cm⁻¹ at 5.50 eV and 100,000 cm⁻¹ at 6.20 eV.", "The cells' own indices are 2.017, 2.065, 2.013, 2.054, and those cells' mean density is 6.185 g/cm³."]}, "run_times": ["melt and quench on the learned potential PET-MAD-S 1.6 (with VASP's single points, to correct its pressure), 6 runs (98 to 101 atoms): 7,860 to 15,168 s each on 4 vCPUs (AMD EPYC).", "r²SCAN+rVV10 relaxation in VASP, 6 runs (98 to 101 atoms): 376 to 578 s each on 16 vCPUs (AMD EPYC).", "r²SCAN response to a field in VASP, 4 runs (98 to 101 atoms): 1,088 to 2,977 s each on 16 vCPUs (AMD EPYC, Intel Xeon).", "r²SCAN+rVV10 force constants in VASP, 4 runs (98 to 101 atoms): 642 to 728 s each on 16 vCPUs (AMD EPYC, Intel Xeon).", "r²SCAN+rVV10 elastic constants in VASP, 6 runs (98 to 101 atoms): 696 to 1,882 s each on 16 vCPUs (AMD EPYC, Intel Xeon).", "HSE06 levels in VASP, 4 runs (98 to 101 atoms): 213 to 429 s each on 16 vCPUs (AMD EPYC, Intel Xeon).", "r²SCAN optical spectrum in VASP, 4 runs (98 to 101 atoms): 636 to 1,090 s each on 16 vCPUs (AMD EPYC, Intel Xeon)."]}